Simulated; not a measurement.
{"formula": "Ba3Gd4O9", "space_group": "R32", "property": "electronic permittivity and Born charges", "method": {"name": "HSE06 perturbation theory, with the ions held, on the structure from r²SCAN, in its magnetic order", "program": "dft", "known_error": "In our tests of HSE06 on 15 magnetic insulators, beside four in which it gave no value or didn't finish, the electronic permittivity was typically 6% from the measured one, and no crystal's mean error was much over 10%, except in two compounds of Eu, whose values were 20 and 51% too high."}, "notes": ["The indices and the reflectance, at normal incidence, hold well below the gap and above the vibrations, and the polarisability is by Clausius and Mossotti's relation. A single permittivity is a mean over directions, and the single index and the reflectance follow from the mean electronic permittivity. The principal indices are listed lowest first, and the birefringence is their spread.", "Tensors have x along a and y in the plane of a and b, and a Born tensor is that of the atom at its site's listed position, with a row for each direction of the field. An element's sites are numbered in the structure's order.", "The structure's stability wasn't tested in HSE06.", "The remaining notes are on the crystal's structure and ground state.", "The gap in r²SCAN is typically 20 to 30% too narrow, by our tests.", "r²SCAN can choose the wrong magnetic order, or give one to a crystal that really has none."], "caution": "The crystal's structure or ground state is in some doubt; see the notes after the results.", "values": {"electronic_permittivity": 3.78, "refractive_index": 1.94, "principal_refractive_indices": [1.94, 1.94, 1.953], "birefringence": 0.013, "reflectance_below_the_gap": 0.103, "electronic_polarisability_Å3_per_formula_unit": 32.5, "electronic_permittivity_tensor": [[3.76, 0, 0], [0, 3.76, 0], [0, 0, 3.81]], "born_charges_e": [{"site": "Ba1", "mean": 2.73, "tensor": [[2.96, 0, 0], [0, 2.96, 0], [0, 0, 2.27]]}, {"site": "Ba2", "mean": 2.65, "tensor": [[2.82, 0.01, 0], [-0.01, 2.82, 0], [0, 0, 2.33]]}, {"site": "Gd1", "mean": 3.51, "tensor": [[3.34, 0.02, 0], [-0.02, 3.34, 0], [0, 0, 3.85]]}, {"site": "Gd2", "mean": 3.98, "tensor": [[3.77, 0.1, 0], [-0.1, 3.77, 0], [0, 0, 4.41]]}, {"site": "O1", "mean": -2.64, "tensor": [[-2.2, 0, 0], [0, -3.11, -0.54], [0, -0.68, -2.61]]}, {"site": "O2", "mean": -2.52, "tensor": [[-2.79, -0.48, 0.42], [-0.48, -2.16, 0.46], [0.33, 0.49, -2.6]]}]}, "structure": {"cell": {"a": 6.166, "c": 25.814}, "sites": [["Ba", "3a", 0, 0, 0], ["Ba", "6c", 0, 0, 0.4163], ["Gd", "6c", 0, 0, 0.1557], ["Gd", "6c", 0, 0, 0.2818], ["O", "9d", 0.4266, 0, 0], ["O", "18f", 0.0134, 0.5805, 0.4438]], "relaxed_in": "r²SCAN", "starting_structure": "a calculated one, made by putting other elements into a structure from the Materials Project or the Crystallography Open Database and relaxing it with the learned potential PET-OMat"}, "ground_state": {"method": "r²SCAN", "program": "dft", "energy_above_hull_meV_per_atom": 33, "magnetic_order": "antiferromagnetic", "kind_of_order_is_decided_in_this_method": false}, "notes_on_the_results": {"notes": ["The remaining notes are on the crystal's structure and ground state.", "The magnetic order is undecided, since the lowest states are too close to rank with confidence.", "The gap depends on the order: in r²SCAN and on the same k-points, another state, with a net moment of 14.0 μB per formula unit, has a gap that is 0.19 eV narrower."]}, "run_times": {"this_property": ["HSE06 single point (16 atoms, 16 k-points, spin-polarised): 26 s on 16 vCPUs (AMD EPYC).", "HSE06 DFPT permittivity and Born charges with their ground state (16 atoms, 16 k-points, further k-points of its own for the field's response, spin-polarised): 3.3 min on 32 vCPUs (Intel Xeon).", "Together these used 1.9 vCPU-hours."]}}